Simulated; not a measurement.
{"material": "SnS₂ on HfNBr", "family": "stacked monolayers of unlike semiconductors", "design": {"first": "HfNBr", "second": "SnS2"}, "what": "The band offsets of one monolayer on another. The barrier for an electron is the second sheet's conduction edge less the first's, and for a hole the first's valence edge less the second's. Where a sheet's two faces are of different elements, the one named last faces the other sheet. A polar sheet's free structure may be given either way up. No sheet's stability was tested. Structures are Cartesian, in Å.", "method": "Each free sheet is relaxed in r²SCAN+rVV10 within its structure type, after a rough relaxation in PBEsol. Its band edges against the vacuum are HSE06's, with r²SCAN's shift by spin–orbit coupling. A slightly strained common cell, relaxed in r²SCAN+rVV10, adds the dipole that joining makes. It stands for a twisted or incommensurate stack, on which the spacing and binding depend. The sheets' mixing of states and screening of each other are left out, as are excitons, and an alloy is one ordered cell. All is in VASP, without spin polarisation.", "check_against_measurements": {"summary": "No barrier for electrons was scored against a measurement in this family. Five between dichalcogenides of Mo, W or Pt were missed by 0.07 eV on average (Baranowski 2017, Li 2021, Catanzaro 2023, Zhao 2024, Zhang 2025). The one that was found for another sheet, from MoS₂ into BN, is converted from two measurements for holes that disagree (Xing 2020, Huberich 2026), and the calculation is 1.3 eV under their mean. The barrier for holes failed its check, mostly through doubtful measurements that it missed by up to 2.8 eV, as from WSe₂ into SnS₂ (Zribi 2019). It was 0.4 to 0.5 eV too small into BN from three dichalcogenides (Ulstrup 2019, Sushko 2020, Magorrian 2022), and 0.4 too large from MoSe₂ into PbI₂ (Xiao 2020). From WS₂ into GaS it is 0.97 eV, against 0.58 for stoichiometric GaS and 0.92 for a sulphur-poor film (Lu 2021). The least change below is a guess from those misses. No binding energy was checked.", "properties": {"barrier for electrons": {"bar": "unchecked", "least_change_taken_as_resolved": "0.6 eV"}}, "failed": {"barrier for holes": "an error in a change of 1.12 eV, against a bar of 0.35 and 1.07 for predicting no change, mostly through three doubtful measurements among nine"}}, "caution": "Some of these results are doubtful; see the notes after them.", "first": {"name": "HfNBr", "formula": "HfNBr", "structure_type": "like β-ZrNCl", "edges_against_the_facing_vacuum_eV": {"r2SCAN": {"valence": -6.532, "conduction": -4.19}, "HSE06": {"valence": -6.974, "conduction": -3.95}, "HSE06_with_spin_orbit_shift": {"valence": -6.949, "conduction": -3.977}}, "edges_in_this_cell's_zone": ["0.17 Å⁻¹ from Γ", "K"], "gap_eV": 2.972, "least_direct_gap_eV": 3.448, "vacuum_rise_from_far_to_facing_side_eV": 0.0, "before_relaxing": {"symbols": ["Br", "Hf", "N", "N", "Hf", "Br"], "cell": [[3.62, 0.0, 0.0], [-1.81, 3.135012, 0.0], [0.0, 0.0, 20.620879]], "positions": [[1.81, 1.045004, 7.0], [0.0, 0.0, 9.010439], [-0.0, 2.090008, 9.460439], [0.0, 0.0, 11.160439], [-0.0, 2.090008, 11.610439], [1.81, 1.045004, 13.620879]]}, "relaxed": {"symbols": ["Br", "Hf", "N", "N", "Hf", "Br"], "cell": [[3.603052, 0.0, 0.0], [-1.801526, 3.120334, 0.0], [0.0, 0.0, 20.526347]], "positions": [[1.801526, 1.040111, 7.0], [0.0, -0.0, 8.972012], [0.0, 2.080223, 9.402258], [0.0, -0.0, 11.124088], [0.0, 2.080223, 11.554334], [1.801526, 1.040111, 13.526347]]}}, "second": {"name": "SnS2", "formula": "SnS2", "structure_type": "octahedra, like CdI₂", "edges_against_the_facing_vacuum_eV": {"r2SCAN": {"valence": -7.094, "conduction": -5.125}, "HSE06": {"valence": -7.396, "conduction": -4.936}, "HSE06_with_spin_orbit_shift": {"valence": -7.391, "conduction": -4.934}}, "edges_in_this_cell's_zone": ["0.28 Å⁻¹ from Γ", "M"], "gap_eV": 2.457, "least_direct_gap_eV": 2.74, "vacuum_rise_from_far_to_facing_side_eV": 0.0, "before_relaxing": {"symbols": ["S", "Sn", "S"], "cell": [[3.4892, 0.0, 0.0], [-1.7446, 3.021736, 0.0], [0.0, 0.0, 16.753491]], "positions": [[-0.0, 2.014491, 7.0], [0.0, 0.0, 8.376745], [1.7446, 1.007245, 9.753491]]}, "relaxed": {"symbols": ["S", "Sn", "S"], "cell": [[3.656027, 0.0, 0.0], [-1.828014, 3.166213, 0.0], [0.0, 0.0, 16.933342]], "positions": [[-0.0, 2.110808, 7.0], [-0.0, 0.0, 8.466671], [1.828014, 1.055404, 9.933342]]}}, "alignment": "type II, with electrons in SnS₂ and holes in HfNBr, 2.06 eV apart", "barriers_from_first_into_second_eV": {"electron": -0.909, "hole": 0.394}, "stack": {"principal_strains": [[0.0074, 0.0074], [-0.0072, -0.0072]], "spacing_A": 3.461, "rigid_binding_meV_per_A2": 13.15, "rise_of_second_sheet_by_the_dipole_eV": 0.047, "before_relaxing": {"symbols": ["Br", "Hf", "N", "N", "Hf", "Br", "Br", "Hf", "N", "N", "Hf", "Br", "Br", "Hf", "N", "N", "Hf", "Br", "Br", "Hf", "N", "N", "Hf", "Br", "Br", "Hf", "N", "N", "Hf", "Br", "Br", "Hf", "N", "N", "Hf", "Br", "Br", "Hf", "N", "N", "Hf", "Br", "S", "Sn", "S", "S", "Sn", "S", "S", "Sn", "S", "S", "Sn", "S", "S", "Sn", "S", "S", "Sn", "S", "S", "Sn", "S"], "cell": [[9.603114, 0.0, 0.0], [4.801558, 8.316542, 0.0], [0.0, 0.0, 26.834689]], "positions": [[10.289051, 7.524491, 7.0], [11.660924, 5.940387, 8.972012], [9.603114, 5.544361, 9.402258], [11.660924, 5.940387, 11.124088], [9.603114, 5.544361, 11.554334], [10.289051, 7.524491, 13.526347], [7.545304, 5.148336, 7.0], [8.917177, 3.564232, 8.972012], [6.859367, 3.168206, 9.402258], [8.917177, 3.564232, 11.124088], [6.859367, 3.168206, 11.554334], [7.545304, 5.148336, 13.526347], [4.801557, 2.772181, 7.0], [6.17343, 1.188077, 8.972012], [4.11562, 0.792052, 9.402258], [6.17343, 1.188077, 11.124088], [4.11562, 0.792052, 11.554334], [4.801557, 2.772181, 13.526347], [2.05781, 0.396026, 7.0], [8.231241, 7.128465, 8.972012], [6.173431, 6.732439, 9.402258], [8.231241, 7.128465, 11.124088], [6.173431, 6.732439, 11.554334], [2.05781, 0.396026, 13.526347], [4.115621, 6.336413, 7.0], [5.487494, 4.75231, 8.972012], [3.429684, 4.356284, 9.402258], [5.487494, 4.75231, 11.124088], [3.429684, 4.356284, 11.554334], [4.115621, 6.336413, 13.526347], [10.974988, 3.960258, 7.0], [2.743747, 2.376155, 8.972012], [10.28905, 1.980129, 9.402258], [2.743747, 2.376155, 11.124088], [10.28905, 1.980129, 11.554334], [10.974988, 3.960258, 13.526347], [8.231241, 1.584103, 7.0], [0.0, 0.0, 8.972012], [12.346861, 7.920516, 9.402258], [0.0, 0.0, 11.124088], [12.346861, 7.920516, 11.554334], [8.231241, 1.584103, 13.526347], [9.913114, 5.714362, 19.834689], [11.284988, 7.298465, 18.368018], [9.227177, 7.694491, 16.901347], [9.227178, 2.15013, 19.834689], [10.599051, 3.734232, 18.368018], [8.54124, 4.130259, 16.901347], [6.483431, 4.526285, 19.834689], [7.855304, 6.110387, 18.368018], [5.797494, 6.506414, 16.901347], [5.797494, 0.962052, 19.834689], [7.169367, 2.546155, 18.368018], [5.111557, 2.942181, 16.901347], [3.053747, 3.338207, 19.834689], [4.425621, 4.92231, 18.368018], [11.970924, 5.318336, 16.901347], [7.169368, 8.090517, 19.834689], [3.739684, 1.358077, 18.368018], [1.681873, 1.754104, 16.901347], [13.342798, 6.90244, 19.834689], [0.31, 0.17, 18.368018], [7.855304, 0.566026, 16.901347]]}, "relaxed": {"symbols": ["Br", "Hf", "N", "N", "Hf", "Br", "Br", "Hf", "N", "N", "Hf", "Br", "Br", "Hf", "N", "N", "Hf", "Br", "Br", "Hf", "N", "N", "Hf", "Br", "Br", "Hf", "N", "N", "Hf", "Br", "Br", "Hf", "N", "N", "Hf", "Br", "Br", "Hf", "N", "N", "Hf", "Br", "S", "Sn", "S", "S", "Sn", "S", "S", "Sn", "S", "S", "Sn", "S", "S", "Sn", "S", "S", "Sn", "S", "S", "Sn", "S"], "cell": [[9.603114, 0.0, 0.0], [4.801558, 8.316542, 0.0], [0.0, 0.0, 26.915719]], "positions": [[10.288957, 7.523962, 7.000601], [11.661157, 5.940085, 8.967504], [9.603464, 5.544716, 9.391472], [11.661379, 5.938682, 11.109787], [9.603517, 5.544469, 11.53348], [10.296664, 7.523211, 13.49744], [7.546021, 5.148552, 7.000634], [8.917234, 3.564548, 8.967382], [6.858997, 3.167922, 9.391152], [8.917003, 3.565924, 11.109485], [6.859483, 3.168266, 11.532188], [7.542423, 5.152511, 13.502774], [4.801698, 2.772234, 7.0], [6.173771, 1.187843, 8.967269], [4.115506, 0.792981, 9.391196], [6.174243, 1.187115, 11.109164], [4.115633, 0.792457, 11.53232], [4.797837, 2.769865, 13.483857], [2.058457, 0.395451, 7.000123], [8.231442, 7.128552, 8.967668], [6.17411, 6.732892, 9.391285], [8.232491, 7.128564, 11.110061], [6.174084, 6.732562, 11.534955], [2.060201, 0.389648, 13.502472], [4.114831, 6.3363, 7.000147], [5.487731, 4.752865, 8.967489], [3.430592, 4.35578, 9.391191], [5.488033, 4.753512, 11.109865], [3.429845, 4.355925, 11.532968], [4.112999, 6.33678, 13.504885], [10.974606, 3.960712, 7.000602], [2.743328, 2.376182, 8.967365], [10.288221, 1.980405, 9.391116], [2.741494, 2.376218, 11.109576], [10.288501, 1.980744, 11.53398], [10.972681, 3.95799, 13.505678], [8.23158, 1.584906, 7.000112], [0.000211, -6.7e-05, 8.967951], [12.346895, 7.919858, 9.391124], [0.000112, -0.000133, 11.111148], [12.346643, 7.919895, 11.533662], [8.233856, 1.59161, 13.496727], [9.913829, 5.714823, 19.912543], [11.285045, 7.298056, 18.435786], [9.220195, 7.697043, 16.962334], [9.225757, 2.149729, 19.91262], [10.600109, 3.734561, 18.435104], [8.543951, 4.124815, 16.959185], [6.483254, 4.526959, 19.915719], [7.853744, 6.110032, 18.436498], [5.801351, 6.507601, 16.95552], [5.797571, 0.961104, 19.914543], [7.170251, 2.546974, 18.439597], [5.11628, 2.943515, 16.970565], [3.052199, 3.339375, 19.914062], [4.426098, 4.923517, 18.437742], [11.971532, 5.31991, 16.956444], [7.167746, 8.091998, 19.913576], [3.738383, 1.356886, 18.439706], [1.680116, 1.758241, 16.958786], [13.34396, 6.900484, 19.914404], [0.308523, 0.168944, 18.436756], [7.852314, 0.559212, 16.96118]]}}, "notes_on_the_results": {"warnings": ["One barrier is too near zero for this method to settle the type of alignment."]}, "run_times": ["r²SCAN+rVV10 relaxation of a free sheet in VASP, on 9×9 k-points, 2 runs (3 to 6 atoms): 256 to 407 s each on 16 vCPUs (AMD EPYC).", "r²SCAN and HSE06 bands of a free sheet in VASP, on 18×18 k-points, 2 runs (3 to 6 atoms): 174 to 1,938 s each on 16 vCPUs (AMD EPYC, Intel Xeon).", "r²SCAN bands of a free sheet with spin–orbit coupling in VASP, on 36×36 k-points, 2 runs (3 to 6 atoms): 240 to 774 s each on 16 vCPUs (AMD EPYC, Intel Xeon).", "r²SCAN+rVV10 search for the stack's spacing in VASP, on 3×3 k-points (63 atoms): 1,711 s on 16 vCPUs (AMD EPYC).", "r²SCAN+rVV10 relaxation of the stack in VASP, on 3×3 k-points (63 atoms): 1,999 s on 16 vCPUs (AMD EPYC).", "r²SCAN+rVV10 energy and dipole of the stack in VASP, on 3×3 k-points (63 atoms): 1,835 s on 16 vCPUs (AMD EPYC).", "r²SCAN+rVV10 energy and dipole of the stack's lower sheet in VASP, on 3×3 k-points (42 atoms): 804 s on 16 vCPUs (Intel Xeon).", "r²SCAN+rVV10 energy and dipole of the stack's upper sheet in VASP, on 3×3 k-points (21 atoms): 397 s on 16 vCPUs (AMD EPYC)."]}